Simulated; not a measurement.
{"formula": "Sc4Ni2RuIn", "space_group": "R-3m", "property": "orbital make-up of the electronic states", "method": {"name": "r²SCAN, with Löwdin's projections of the states", "program": "our DFT code", "known_error": "In our tests on 61 crystals, our DFT code and VASP agreed within 0.05 eV on a centre and 1 point on a share nine times in ten, but another choice of orbitals often changes a share by 10 to 60% of itself, and typically moves a centre by 0.1 eV, or by 0.3 for an early metal's d and 0.7 for a metal's p."}, "notes": ["Our DFT code projects the states on free atoms' orbitals, made orthogonal by Löwdin's method, and our own script averages over energy, so counts and shares are approximate.", "A shell's centre is the mean energy of the middle 80% of its filled states, over all its element's atoms, and its marks are the means around their 10% and 90% points. Its count includes its share of the bonds, so a formally empty shell has one too.", "Energies are from the Fermi level, and states are counted down to −12 eV, or −17 for Sc 3d, In 5s and In 5p. A shell may have gaps between its marks, so its centre is a mean and needn't be a level. Weight in a distant band can pull a mark far out, and the centre too.", "Densities of states are of both spins, and are converged to about 5%, except beside narrow peaks and in dips. Those at the Fermi level are averaged over about 0.1 eV, so beside a steep edge they take in its tail.", "The rest of the states lies in shells that aren't named, such as most elements' outer s, or in no orbital, as between the atoms. Most metals' empty p shells aren't projected on, so their neighbours' counts and shares take in part of that weight.", "The d shell of Sc is wide enough to take in part of the neighbours' states, so its weight in the filled states and at the Fermi level can be too high.", "These states are calculated without spin–orbit coupling, which would split In 5p."], "caution": "The crystal's structure or ground state is in some doubt; see the notes after the results.", "structure": {"cell": {"a": 4.615, "c": 22.898}, "sites": [["Sc", "6c", 0, 0, 0.1154], ["Sc", "6c", 0, 0, 0.3688], ["Ni", "6c", 0, 0, 0.251], ["Ru", "3a", 0, 0, 0], ["In", "3b", 0, 0, 0.5]], "relaxed_in": "r²SCAN", "starting_structure": "a calculated one from the Alexandria database"}, "values": {"filled_shells": {"Sc 3d": {"electrons_per_atom": 1.9, "centre_eV": -1.99, "lower_mark_eV": -3.8, "upper_mark_eV": -0.4}, "Ni 3d": {"electrons_per_atom": 8.8, "centre_eV": -1.98, "lower_mark_eV": -2.8, "upper_mark_eV": -1.1}, "Ru 4d": {"electrons_per_atom": 7.6, "centre_eV": -2.22, "lower_mark_eV": -3.3, "upper_mark_eV": -1.3}, "In 5s": {"electrons_per_atom": 1.3, "centre_eV": -6.13, "lower_mark_eV": -7.4, "upper_mark_eV": -3.0}, "In 5p": {"electrons_per_atom": 2.8, "centre_eV": -2.29, "lower_mark_eV": -4.5, "upper_mark_eV": -0.5}}, "states_at_the_fermi_level_per_eV_per_atom": 0.45, "mean_states_per_eV_per_atom_in_ranges_from_the_fermi_level": {"−1.5 to 0 eV": 0.73, "−0.3 to 0 eV": 0.55, "0 to 0.3 eV": 0.51, "0 to 1.5 eV": 0.65}, "shares_at_the_fermi_level_percent": {"Sc 3d": 37, "Ni 3d": 29, "In 5p": 10, "Ru 4d": 8, "In 5s": 1, "the rest": 15}, "states_at_the_fermi_level_per_eV_per_atom_of_its_element": {"Sc 3d": 0.34, "Ni 3d": 0.53, "Ru 4d": 0.28, "In 5s": 0.036, "In 5p": 0.36}}, "ground_state": {"method": "r²SCAN", "program": "our DFT code", "energy_above_hull_meV_per_atom": 72, "magnetic_order": "ferromagnetic", "kind_of_order_is_decided_in_this_method": false}, "notes_on_the_results": {"notes": ["Within 1.5 eV of the Fermi level the density of states, per eV and atom and averaged over about 0.1 eV, is highest (1.76) at the lower end of that range. Within 1.5 eV of the Fermi level it is lowest (0.34) at +1.30 eV.", "The remaining notes are on the crystal's structure and ground state.", "The magnetic order is undecided, since the lowest states are too close to rank with confidence. DFT often gives a metal weak moments that the real one lacks, so this one's may not be real."]}, "run_times": {"this_property": ["Our DFT code, r²SCAN single point with density of states (8 atoms, 9×9×9 k-mesh, 17×17×17 k-mesh for the density of states, spin-polarised): 86 s on 16 vCPUs (Intel Xeon)."]}}